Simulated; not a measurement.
{"formula": "Sc2AlB6", "space_group": "Pbam", "property": "Bader charges", "method": {"name": "r²SCAN, with Bader's analysis of the density", "program": "our DFT code", "known_error": "In our tests on over 100 crystals, our DFT code's and VASP's mean charges of an element differed by 0.01 e in the median, and by about 0.3 e at most, in perchlorates, where our DFT code's match a calculation with all the electrons."}, "notes": ["Sites are numbered by element in the order of the structure's list, and are given only where an element's atoms differ by 0.05 e or more.", "A Bader charge is not an oxidation state: in a salt it's usually smaller, and in an alloy it also counts how the atoms share the space.", "Our own script averages the atoms' charges, and gives any maximum of the density on a bond between two like atoms of a non-metal or metalloid to those atoms.", "Electrons between the atoms, as in an electride, count as an atom's unless the density has a maximum there."], "values": {"mean_charges_e": {"Sc": 1.61, "Al": 2.25, "B": -0.91}, "charges_of_unlike_sites_e": {"Sc1": 1.55, "Sc2": 1.67, "B1": -0.99, "B2": -0.83, "B3": -0.68, "B4": -0.96, "B5": -0.95, "B6": -1.07}, "mean_basin_volumes_Å3": {"Sc": 9.4, "Al": 4.4, "B": 10.4}}, "structure": {"cell": {"a": 8.929, "b": 11.215, "c": 3.42}, "sites": [["Sc", "4g", 0.0564, 0.1282, 0], ["Sc", "4g", 0.1805, 0.4131, 0], ["Al", "4g", 0.1409, 0.6801, 0], ["B", "4h", 0.022, 0.2883, 0.5], ["B", "4h", 0.0512, 0.5634, 0.5], ["B", "4h", 0.1002, 0.9723, 0.5], ["B", "4h", 0.1307, 0.8192, 0.5], ["B", "4h", 0.2023, 0.2383, 0.5], ["B", "4h", 0.2467, 0.078, 0.5]], "relaxed_in": "r²SCAN", "starting_structure": "a calculated one from the Open Quantum Materials Database"}, "ground_state": {"method": "r²SCAN", "program": "our DFT code", "energy_above_hull_meV_per_atom": 0, "magnetic_order": "none"}, "run_times": {"this_property": ["Our DFT code, r²SCAN single point with Bader charges (36 atoms, 264 k-points): 27 s on 16 vCPUs (AMD EPYC)."]}}